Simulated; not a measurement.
{"formula": "Na5V2N5", "space_group": "C2/m", "property": "electric field gradients and quadrupole couplings", "method": {"name": "r²SCAN", "program": "dft", "known_error": "In our tests on 74 crystals, 83 quadrupole couplings of various elements lay typically 10% from the measured ones, and within 25% four times in five, though small ones can be far off."}, "notes": ["The gradients are for atoms at rest. Vzz is the tensor's principal value of largest size. A coupling is the size of eQVzz/h, for the isotope's tabulated quadrupole moment Q (Stone, IAEA, INDC(NDS)-0833, 2021). A site's number counts its element's sites in the structure's order.", "The remaining notes are on the crystal's structure and ground state.", "The gap in r²SCAN is typically 20 to 30% too narrow, by our tests."], "values": {"sites": {"Na1": {"Vzz_1e21_V_per_m2": -1.63, "asymmetry": 0.75, "Vzz_axis": "at 45° to its shortest bond (to N)", "isotope": "23Na", "quadrupole_coupling_size_MHz": 4.1, "highest_NQR_line_MHz": 2.23}, "Na2": {"Vzz_1e21_V_per_m2": 0.94, "asymmetry": 0.35, "Vzz_axis": "along c", "isotope": "23Na", "quadrupole_coupling_size_MHz": 2.37, "highest_NQR_line_MHz": 1.21}, "Na3": {"Vzz_1e21_V_per_m2": 1.3, "asymmetry": 0.58, "Vzz_axis": "at 86° to its shortest bond (to N)", "isotope": "23Na", "quadrupole_coupling_size_MHz": 3.26, "highest_NQR_line_MHz": 1.72}, "V": {"Vzz_1e21_V_per_m2": -4.94, "asymmetry": 0.53, "isotope": "51V", "quadrupole_coupling_size_MHz": 6.21, "highest_NQR_line_MHz": 1.29}, "N1": {"Vzz_1e21_V_per_m2": -1.83, "asymmetry": 0.19, "isotope": "14N", "quadrupole_coupling_size_MHz": 0.902, "highest_NQR_line_MHz": 0.719}, "N2": {"Vzz_1e21_V_per_m2": 1.01, "asymmetry": 0.11, "isotope": "14N", "quadrupole_coupling_size_MHz": 0.497, "highest_NQR_line_MHz": 0.386}, "N3": {"Vzz_1e21_V_per_m2": -2.1, "asymmetry": 0.42, "isotope": "14N", "quadrupole_coupling_size_MHz": 1.04, "highest_NQR_line_MHz": 0.886}}}, "structure": {"cell": {"a": 11.066, "b": 3.188, "c": 8.768, "beta": 105.04}, "sites": [["Na", "2a", 0, 0, 0], ["Na", "4i", 0.166, 0, 0.586], ["Na", "4i", 0.2662, 0, 0.8748], ["V", "4i", 0.467, 0, 0.6964], ["N", "2d", 0, 0.5, 0.5], ["N", "4i", 0.1248, 0, 0.2904], ["N", "4i", 0.4002, 0, 0.154]], "relaxed_in": "r²SCAN", "starting_structure": "a calculated one from the Alexandria database"}, "ground_state": {"method": "r²SCAN", "program": "dft", "energy_above_hull_meV_per_atom": 0, "magnetic_order": "none"}, "run_times": {"this_property": ["r²SCAN single point with electric field gradients (12 atoms, 288 k-points): 25 s on 4 vCPUs (Intel Xeon)."]}}